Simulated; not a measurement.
{"formula": "Ca2GaNbO6", "space_group": "C2/m", "property": "lattice thermal conductivity", "of": {"temperature_K": 300}, "method": {"name": "harmonic phonons by finite displacements in r²SCAN", "program": "Our DFT code for the forces and phonopy 4.13 for the interpolation, with our own scripts for the force constants and sums", "known_error": "In our tests of r²SCAN, 11 of 136 crystals with a measured structure had an imaginary mode, and in 7 crystals whose lowest mode was at 20i to 73i cm⁻¹, VASP's lay within 9 cm⁻¹ of it."}, "notes": ["Wavevectors q are in the reciprocal axes of the conventional cell.", "The remaining notes are on the crystal's structure and ground state.", "In a wide-gap oxide of Ti, V, Nb, Ta, Mo or W, the gap in r²SCAN is typically 0 to 15% below the measured edge of absorption, by our tests."], "caution": "Some of these results are doubtful; see the notes after them.", "structure": {"cell": {"a": 9.423, "b": 5.478, "c": 5.475, "beta": 125.27}, "sites": [["Ca", "4i", 0.2511, 0, 0.7659], ["Ga", "2a", 0, 0, 0], ["Nb", "2d", 0, 0.5, 0.5], ["O", "4i", 0.2507, 0, 0.3411], ["O", "8j", 0.0492, 0.2491, 0.7998]], "relaxed_in": "r²SCAN", "starting_structure": "a calculated one from the Alexandria database"}, "values": {"conductivity_W_per_m_K": null}, "ground_state": {"method": "r²SCAN", "program": "our DFT code", "energy_above_hull_meV_per_atom": 18, "magnetic_order": "none"}, "notes_on_the_results": {"notes": ["No conductivity was calculated, since the Boltzmann equation needs every phonon to be real.", "There are imaginary modes at 1 of the 6 wavevectors that were calculated. The lowest calculated mode is 117i cm⁻¹ at the zone-boundary point q = (1, 0, 0). It has 64% of its kinetic energy on O and 36% on Ca. O moves furthest. So the crystal would distort at 0 K, unless zero-point motion prevents it. Heat can make such a structure stable, which harmonic phonons can't show."]}, "run_times": {"this_property": ["Our DFT code, r²SCAN single point, 85 runs: from 11 s (10 atoms, 128 k-points) to 29 s (20 atoms, 64 k-points) on 4 vCPUs (AMD EPYC), summing to 31 min.", "Our DFT code, r²SCAN DFPT permittivity and Born charges with their ground state (10 atoms, 72 k-points, further k-points of its own for the field's response): 13 s on 16 vCPUs (AMD EPYC).", "phonopy, phonon spectrum and thermal properties from given force constants (10 atoms): 6 s on 4 vCPUs (Intel Xeon).", "phonopy, phonon density of states from given force constants (10 atoms): 3 s on 4 vCPUs (Intel Xeon).", "Together these used 2.1 vCPU-hours."]}}